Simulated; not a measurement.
{"formula": "Ca2SnMoO6", "space_group": "P2_1/c", "property": "lattice thermal conductivity", "of": {"temperature_K": 300}, "method": {"name": "the phonons' Boltzmann equation with three-phonon, four-phonon and isotope scattering but none by spins, and wave-like tunnelling between branches, on forces from r²SCAN", "program": "The DFT code, phono3py 4.13 and FourPhonon 1.3, with our own scripts for the force constants", "known_error": "Our test against measurement left out runs that failed such a check."}, "notes": ["The crystal is taken as perfectly ordered, and any mixing of its elements on one kind of site, as in a solid solution, would usually lower the conductivity, and greatly if their masses differ widely.", "The forces are those of the ferromagnetic state that was calculated, at 0 K. Heat that the spins carry is left out, and so is their scattering of phonons. That scattering would lower the lattice's part, above all where the spins are disordered. In our test at 300 K, MnF₂, MnO and MnTe, and NiO and Fe₂O₃ with a U, came out at 0.7 to 1.4 times their measured conductivities, but Cr₂O₃ at 3.4 times.", "An element's sites are numbered in the order in which the structure lists them.", "Wavevectors q are in the reciprocal axes of the conventional cell.", "The values leave out spin–orbit coupling.", "The remaining notes are on the crystal's structure and ground state.", "r²SCAN can choose the wrong magnetic order, or give one to a crystal that really has none."], "caution": "Some of these results are doubtful; see the notes after them.", "values": {"conductivity_W_per_m_K": null}, "structure": {"cell": {"a": 5.463, "b": 5.714, "c": 9.493, "beta": 124.65}, "sites": [["Ca", "4e", 0.2653, 0.0546, 0.7497], ["Sn", "2a", 0, 0, 0], ["Mo", "2d", 0.5, 0, 0.5], ["O", "4e", 0.1536, 0.0389, 0.2548], ["O", "4e", 0.2519, 0.6975, 0.05], ["O", "4e", 0.3552, 0.1972, 0.0544]], "relaxed_in": "r²SCAN", "starting_structure": "a calculated one from the Alexandria database"}, "ground_state": {"method": "r²SCAN", "program": "dft", "energy_above_hull_meV_per_atom": 87, "magnetic_order": "ferromagnetic"}, "notes_on_the_results": {"notes": ["The conductivity isn't settled, since the fitted force constants miss the cubic forces by 31.9%, where the limit is 25%. That is a failure of the fit, which in a magnet or a metal can come of the electrons changing their state as the atoms move.", "The solution itself came to 6.27 W/(m K), as a mean over directions. That and the figures below may be far off, and count as no values. The force constants were fitted to the forces in 70 randomly displaced supercells, with Born charges found by perturbation theory with PBEsol+U, on the crystal as relaxed in that, with a U of 4.38 eV on Mo.", "By direction, the solution came to 6.56 W/(m K) along a, 6.22 along b and 6.00 along c.", "The heat capacity is 2.72 MJ/(m³ K). In displacements as large as classical thermal motion's, the cubic forces are 18% of the harmonic ones. The strongest bonds set that figure, which says little of a loosely held atom. Over all the modes, most of which carry little heat, the phonons' widths are on average 1.8% of their frequencies. Four-phonon collisions make 5% of the scattering of those that carry the heat.", "Half of the heat is carried by phonons below 83 cm⁻¹, and nine tenths below 225, in a spectrum that reaches 719. Half is carried by free paths of over 28 nm, in modes that hold 0.80% of the heat capacity. Half is carried by phonons that are faster than 3.5 km/s, and half by those that live longer than 7.0 ps. These medians follow whichever modes still carry the heat, so more scattering can raise them.", "By frequency, in steps of 50 cm⁻¹ from zero, the shares of the heat are 20, 43, 16, 8, 5 and 3%, with 4% above 300. By branch, counted from the lowest at each wavevector, the first 6 carry 21, 22, 26, 4, 3 and 1%, and the other 54 together 23%.", "These are the 8 modes with the largest shares of the heat on this mesh of 315 wavevectors, each with its number of equivalent wavevectors, its frequency, speed and lifetime, and their joint share: branch 3 at q = (0, 1/7, 0), ×2, 59 cm⁻¹, 7.0 km/s, 20 ps, 3.5%; branch 3 at q = (1/9, 0, 0), ×2, 57 cm⁻¹, 6.7 km/s, 21 ps, 3.2%; branch 3 at q = (1/9, 0, −1/5), ×2, 52 cm⁻¹, 6.6 km/s, 20 ps, 2.8%; branch 3 at q = (1/9, 1/7, 0), ×4, 83 cm⁻¹, 6.8 km/s, 10 ps, 2.8%; branch 3 at q = (0, 1/7, 1/5), ×4, 84 cm⁻¹, 6.7 km/s, 9.9 ps, 2.6%; branch 3 at q = (0, 0, 1/5), ×2, 61 cm⁻¹, 7.0 km/s, 14 ps, 2.4%; branch 3 at q = (1/9, 1/7, −1/5), ×4, 81 cm⁻¹, 6.7 km/s, 8.5 ps, 2.2%; branch 2 at q = (1/9, 0, 0), ×2, 33 cm⁻¹, 3.9 km/s, 43 ps, 2.1%. The modes nearest Γ also stand for the longer waves that the mesh misses, so their shares, and those of the lowest frequencies, depend on the mesh.", "It would be 5% higher without four-phonon scattering, 1% higher with one isotope of each element, and the same by relaxation times. Tunnelling between modes gives 9% of it, or 0.56 W/(m K), which is left out of the shares of the heat above. Our own correction for the longest sound waves, which phono3py's mesh samples poorly, gives 15% of the conductivity. In grains of 100 nm, whose walls scatter every phonon, it is 4.59 W/(m K), or 73% as much. That includes 0.56 W/(m K) of tunnelling, which was calculated again with the walls' scattering added to the modes' widths. Of the heat in those grains, tunnelling aside, half is carried below 98 cm⁻¹ and nine tenths below 256, and the lowest three branches carry 58%. With tunnelling, the conductivity within such a grain is 4.75 W/(m K) along a, 4.57 along b and 4.44 along c. Tunnelling isn't calculated again for the mean values without four-phonon scattering and with one isotope of each element, but is held at 0.56 W/(m K).", "By the fitted force constants, the lowest optical mode at Γ is 112 cm⁻¹, with 34% of its kinetic energy on Sn, 26% on O (13% on O3 and 12% on O2), 24% on Mo and 17% on Ca; and the lowest mode of the waves that double the cell, at q = (0, 0, 1/2), is 70 cm⁻¹, with 33% of its kinetic energy on Sn, 26% on Mo, 23% on O (10% on O3) and 18% on Ca. A mode can be low because its atoms are heavy, so these shares needn't show which atom is held most loosely.", "A separate calculation of its harmonic spectrum, by frozen waves, found no imaginary mode at its own wavevectors.", "The remaining notes are on the crystal's structure and ground state.", "Without a U, the gap in r²SCAN of a compound with moments on an open d shell can be several times too narrow."]}, "run_times": {"this_property": ["Drawing of randomly displaced supercells: 2 s on 4 vCPUs (AMD EPYC).", "r²SCAN single point, 74 runs (spin-polarised): from 72 s (60 atoms, 30 k-points) to 12 min (100 atoms, 48 k-points) on 16 vCPUs (AMD EPYC), summing to 4.1 h.", "PBEsol+U single point, 4 runs (20 atoms, spin-polarised): from 10 s (24 k-points, light settings) to 16 s (36 k-points) on 4 vCPUs (AMD EPYC), summing to 52 s.", "PBEsol+U single point (20 atoms, 160 k-points, spin-polarised): 22 s on 16 vCPUs (AMD EPYC).", "PBEsol+U search for the lowest filling of the orbitals, 2 runs (20 atoms, 12 k-points, spin-polarised, light settings): 11 s to 1.8 min each on 4 vCPUs (AMD EPYC).", "PBEsol+U relaxation (20 atoms, 36 k-points, spin-polarised, 6 steps): 13 s on 16 vCPUs (AMD EPYC).", "PBEsol+U single point with band energies, 5 runs (20 atoms, 160 k-points, spin-polarised): from 19 s (bands at 9 k-points) to 29 s (bands at 30 k-points) on 16 vCPUs (AMD EPYC), summing to 1.9 min.", "PBEsol+U DFPT permittivity and Born charges with their ground state (20 atoms, 72 k-points, further k-points of its own for the field's response, spin-polarised): 84 s on 16 vCPUs (AMD EPYC).", "phono3py and FourPhonon, phonon Boltzmann transport with three-phonon scattering and randomly sampled four-phonon processes, after a fit of force constants to given forces (20 atoms, 315 three-phonon q-points): 5.6 min on 16 vCPUs (AMD EPYC).", "Together these used 69 vCPU-hours."]}}